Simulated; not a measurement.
{"series": "on bare Ta(110): first MCl₅ dissociates at its bond to Cl; and in this step the fragment gives Cl to the face", "what_changes": "the central atom M", "about": "These values are gathered from the members' own records, and the series may have further members that aren't given here. A pair of members is compared in the methods that have both. The methods disagree on it if two put it in opposite orders, each by more than any stated margin, and it's otherwise too close to tell if one is within that margin. Signs are counted likewise. A percentage is null where the mean size is within the margin. Agreement between methods doesn't show that they're right.", "quantities": [{"quantity": "the barrier from the lowest earlier minimum on the surface to the saddle, in eV", "methods_and_checks": ["Plane-wave PAW DFT on slabs in the DFT code, with no zero-point terms. A learned potential proposed the structures, r²SCAN+rVV10 converged them, and any other method is a single point on those. This sort of step hasn't been checked against measurements. Where 17 of our saddles' energies from the gas were set against experiments, mostly for small molecules on silicon and metals, r²SCAN+rVV10 was off by 0.38 eV on average (70% of their mean size), and too low in 16. On the same structures the error was 0.30 eV (55%) in rev-vdW-DF2, 0.28 eV (51%) in RPBE. RPBE has no dispersion term, so can put a state that dispersion binds, as it does a large adsorbed molecule, far too high. The methods' agreement is therefore also counted without it."], "members": [{"member": "Mo", "note": "Its own record lists a doubt. It counts from a metastable form of the surface, which other members may not.", "r²SCAN+rVV10": 0.12, "rev-vdW-DF2": 0.09, "RPBE": 0.09}, {"member": "W", "note": "Its own record lists a doubt. It counts from a metastable form of the surface, which other members may not.", "r²SCAN+rVV10": 0.01, "rev-vdW-DF2": 0.0, "RPBE": -0.01}], "agreement": {"margin": 0.03, "all methods but RPBE": {"on_each_member's_sign": {"agree": 1, "disagree": 0, "too_close_to_tell": 1}, "on_each_pair's_order": {"agree": 1, "disagree": 0}}, "all methods": {"on_each_member's_sign": {"agree": 1, "disagree": 0, "too_close_to_tell": 1}, "on_each_pair's_order": {"agree": 1, "disagree": 0}}, "rev-vdW-DF2 against r²SCAN+rVV10": {"on_each_member's_sign": {"agree": 1, "disagree": 0, "too_close_to_tell": 1}, "on_each_pair's_order": {"agree": 1, "disagree": 0}, "mean_difference": -0.02, "mean_absolute_difference_as_percent_of_the_mean_size": 30.8, "mean_absolute_difference_in_changes_between_members_as_percent_of_their_mean_size": 18.2}, "RPBE against r²SCAN+rVV10": {"on_each_member's_sign": {"agree": 1, "disagree": 0, "too_close_to_tell": 1}, "on_each_pair's_order": {"agree": 1, "disagree": 0}, "mean_difference": -0.025, "mean_absolute_difference_as_percent_of_the_mean_size": 38.5, "mean_absolute_difference_in_changes_between_members_as_percent_of_their_mean_size": 9.1}}}, {"quantity": "the largest rise on the whole way from the reactants to the products, any desorption included, in eV", "methods_and_checks": ["Plane-wave PAW DFT on slabs in the DFT code, with no zero-point terms. A learned potential proposed the structures, r²SCAN+rVV10 converged them, and any other method is a single point on those. This sort of step hasn't been checked against measurements. Where 17 of our saddles' energies from the gas were set against experiments, mostly for small molecules on silicon and metals, r²SCAN+rVV10 was off by 0.38 eV on average (70% of their mean size), and too low in 16. On the same structures the error was 0.30 eV (55%) in rev-vdW-DF2, 0.28 eV (51%) in RPBE. RPBE has no dispersion term, so can put a state that dispersion binds, as it does a large adsorbed molecule, far too high. The methods' agreement is therefore also counted without it."], "members": [{"member": "Mo", "note": "Its own record lists a doubt. It counts from a metastable form of the surface, which other members may not.", "r²SCAN+rVV10": 0.12, "rev-vdW-DF2": 0.09, "RPBE": 0.09}, {"member": "W", "note": "Its own record lists a doubt. It counts from a metastable form of the surface, which other members may not.", "r²SCAN+rVV10": 0.01, "rev-vdW-DF2": 0.0, "RPBE": -0.01}], "agreement": {"margin": 0.03, "all methods but RPBE": {"on_each_member's_sign": {"agree": 1, "disagree": 0, "too_close_to_tell": 1}, "on_each_pair's_order": {"agree": 1, "disagree": 0}}, "all methods": {"on_each_member's_sign": {"agree": 1, "disagree": 0, "too_close_to_tell": 1}, "on_each_pair's_order": {"agree": 1, "disagree": 0}}, "rev-vdW-DF2 against r²SCAN+rVV10": {"on_each_member's_sign": {"agree": 1, "disagree": 0, "too_close_to_tell": 1}, "on_each_pair's_order": {"agree": 1, "disagree": 0}, "mean_difference": -0.02, "mean_absolute_difference_as_percent_of_the_mean_size": 30.8, "mean_absolute_difference_in_changes_between_members_as_percent_of_their_mean_size": 18.2}, "RPBE against r²SCAN+rVV10": {"on_each_member's_sign": {"agree": 1, "disagree": 0, "too_close_to_tell": 1}, "on_each_pair's_order": {"agree": 1, "disagree": 0}, "mean_difference": -0.025, "mean_absolute_difference_as_percent_of_the_mean_size": 38.5, "mean_absolute_difference_in_changes_between_members_as_percent_of_their_mean_size": 9.1}}}]}